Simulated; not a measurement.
{"formula": "CuHgCr4S8", "space_group": "F-43m", "property": "optical response and colour of a metal", "method": {"name": "r²SCAN", "program": "dft", "known_error": "In our tests on 21 metals, its reflectance near 633 nm missed the measured one by 4 percentage points in the median, but by 19 to 28 in copper, TiN and AuAl₂, and in an earlier test by 38 in VN."}, "notes": ["The spectrum is that of independent particles, without local fields or spin–orbit coupling. The free electrons' damping isn't calculated, but taken as 0.1 eV. The transitions between bands are smeared by 0.1 eV, and their lifetimes, which would smooth peaks and dips, are left out.", "A reflectance is a flat surface's at normal incidence, and the colour is that of its mirror reflection in daylight. They and ε are means over polarisations. The film is free-standing and has that mean ε, and the sunlight is AM1.5G. The sphere is far smaller than the wavelength, and a value for a range is a mean over photon energy.", "These are the figures of the magnetic order that is given, and can change much with that order. The plasma energy and colour can be far off if the moments are false.", "The lowest plasmon is taken as the first energy at which ε₁ rises through zero with an ε₂ under 2, or under 5 if that zero is sharp. The strongest peak of energy loss can lie far higher. Over 8 eV ε₁ often grazes zero, so the plasmon can be many eV wide, and another zero could have counted. Its energy hasn't been tested against measurement.", "The remaining notes are on the crystal's structure and ground state.", "Without a U, r²SCAN can turn an insulating sulfide or selenide with moments into a metal, as r²SCAN did GaV₄S₈ in our tests, though most such metals had no gap in HSE06 either.", "r²SCAN can give a metal moments that are too large, or that the real one lacks, and can choose the wrong order."], "structure": {"cell": {"a": 10.077}, "sites": [["Cu", "4a", 0, 0, 0], ["Hg", "4c", 0.25, 0.25, 0.25], ["Cr", "16e", 0.6273, 0.6273, 0.6273], ["S", "16e", 0.3908, 0.3908, 0.3908], ["S", "16e", 0.8671, 0.8671, 0.8671]], "relaxed_in": "r²SCAN", "starting_structure": "a calculated one, made by putting other elements into a structure from the Materials Project or the Crystallography Open Database and relaxing it with the learned potential PET-OMat"}, "values": {"unscreened_plasma_energy_of_free_electrons_eV": 1.44, "lowest_plasmon_eV": 20.21, "interband_onset_eV": null, "reflectance_percent": {"450 nm": 35, "550 nm": 30, "633 nm": 33, "650 nm": 32}, "permittivity_at_633_nm": {"ε1": 11, "ε2": 6.3}, "interband_ε2": {"0.5 eV": 14, "0.75 eV": 2.8, "1 eV": 2.1, "1.25 eV": 2.9, "1.5 eV": 3.6, "2 eV": 6.6, "3 eV": 8.5, "5 eV": 6.4}, "colour_CIELAB": {"L*": 63, "a*": 4, "b*": -4, "C*": 6}, "sunlight_absorbed_by_an_opaque_piece_percent": 70, "daylight_through_a_10_nm_film_percent": 49, "absorption_of_a_small_sphere_in_water_um2_per_um3": {"400 to 700 nm": 8.7, "700 to 1350 nm": 2.7}, "mean_interband_ε2_from_800_to_2500_nm": 3.5}, "ground_state": {"method": "r²SCAN", "program": "dft", "energy_above_hull_meV_per_atom": 22, "magnetic_order": "ferromagnetic"}, "notes_on_the_results": {"notes": ["The mean ε₁ first rises through zero at 0.29 eV, but with an ε₂ of 26 that is too damped to count as a plasmon. The lowest zero that is sharp, or has little loss, is the plasmon at 20.21 eV.", "Up to 8 eV, the mean ε₂ of the transitions between bands has a local peak of 10 at 3.6 eV. It is already over 1 at 0.3 eV, the lowest energy that is looked at, so no onset is given. A clear window, in which it stays under 1 just above the plasmon, is looked for only where the plasmon lies under 5 eV.", "Between 0.5 and 5 eV, a small sphere of it in water absorbs with its most prominent peak at 0.63 eV, where its cross-section for each volume is 13 μm² per μm³ and ε is −1.6 + 4.6i. By 5 eV that cross-section has risen further, to 48. The sphere's plasmon needs ε₁ near −3.5 and a small ε₂.", "The remaining notes are on the crystal's structure and ground state.", "The ground state's Fermi level lies about 0.2 eV below a gap of about 0.4 eV, with 1 hole between them for every 14 atoms."]}, "run_times": {"this_property": ["r²SCAN single point with independent-particle optics (14 atoms, 8×8×8 k-mesh, 173 bands, k·p interpolation between the k-points, spin-polarised): 2.1 min on 16 vCPUs (Intel Xeon)."]}}